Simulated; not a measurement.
{"formula": "LiCl", "space_group": "Fm-3m", "property": "the gap in a hybrid made for molecules, with unscreened exchange at long range", "method": {"name": "a long-range corrected hybrid, starting from the crystal as relaxed in r²SCAN", "program": "dft", "settings": {"hybrid": "LC-wPBE"}, "run_in": "LC-ωPBE", "as_run": ["The DFT code calculated the crystal as relaxed in r²SCAN, with no atom moved, in LC-ωPBE, which has no exact exchange at short range and 100% at long range, on PBE."], "in_general": "CAM-B3LYP (Yanai et al., 2004) and LC-ωPBE (Vydrov and Scuseria, 2006) lack a crystal's screening. Spin–orbit coupling and zero-point motion are left out. Allowing for those, in our tests CAM-B3LYP's gaps were 1 to 3 eV too wide in semiconductors and main-group oxides, and LC-ωPBE's 4 to 5, reaching 5 and 7 with partly filled d shells. CAM-B3LYP was within about 1 eV in alkali halides and alkaline-earth fluorides. The DFT code gives the levels and the moments. Our own scripts find the band edges, taking levels between the k-mesh's points from a like hybrid of shorter range."}, "notes": ["The DFT code calculated the crystal as relaxed in r²SCAN, with no atom moved, in LC-ωPBE, which has no exact exchange at short range and 100% at long range, on PBE."], "values": {"band_gap_by_LC-ωPBE_in_eV": 13.23}, "structure": {"cell": {"a": 5.113}, "sites": [["Li", "4a", 0, 0, 0], ["Cl", "4b", 0.5, 0.5, 0.5]], "relaxed_in": "r²SCAN", "starting_structure": "a measured one from the Crystallography Open Database"}, "notes_on_the_results": {"notes": ["Band gap (LC-ωPBE): 13.23 eV, direct, at Γ. The valence bands are as high at a point near k = (0.1, 0.1, 0), to within 0.01 eV. r²SCAN's own gap is 7.29 eV, and direct. Here k is in the reciprocal axes of the conventional cell."]}, "run_times": {"this_calculation": ["LC-ωPBE single point (2 atoms, 5×5×5 k-mesh): 15 s on 16 vCPUs (Intel Xeon).", "The DFT code, double-range-separated hybrid single point with band energies (2 atoms, 5×5×5 k-mesh, bands at 2 k-points): 4 s on 16 vCPUs (Intel Xeon).", "Together these used 5.1 vCPU-minutes."]}}